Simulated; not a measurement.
{"material": "perovskite SrTiO₃ with 2 Nd for Sr and 2 Al for Ti in 8 formula units, with its cations in a quasi-random order, stress-free", "wanted": "its permittivity, soft modes and gap, as a capacitor's dielectric", "series": ["perovskite SrTiO₃ with 2 M for Sr and 2 Al for Ti in 8 formula units, with its cations in a quasi-random order, stress-free: M changes", "perovskite SrTiO₃ with n times 1 Nd for Sr and 1 Al for Ti, with its cations in a quasi-random order, stress-free: the share changes", "perovskite ATiO₃ with 2 Nd for A and 2 Al for Ti in 8 formula units, with its cations in a quasi-random order, stress-free: A changes"], "method": "Plane-wave PAW DFT in VASP 6.6.1 (a patched build, r10), at 0 K and without spin, in a neutral periodic cell, Sr₆Nd₂Ti₆Al₂O₂₄. It has a cutoff of 600 eV, mostly the GW potentials, a correction for Pulay stress, and 8 k-points, moved a quarter of a step off Γ. The 4f shell of Nd is held in the core. Its cations' order is the one in that cell whose pair correlations are nearest to a random alloy's. The learned potential PET-MAD searched for distortions from 34 shaken starts, and PBEsol relaxed its lowest 2 minima and went on from the lowest. As the cell repeats, its added Nd and Al atoms form endless rows of sites under 4 Å apart. Each functional relaxed the atoms and the lattice itself, and went on downhill wherever a vibration at Γ was unstable, alone or with a strain, whose stiffness was taken from the learned potential. So only distortions with this cell's period were tried. Force constants are by central differences: along all 117 directions in PBEsol, and along the soft and polar ones (18 in r²SCAN+rVV10 and 17 in the LDA) in the others, with PBEsol's between the rest. Optical permittivities and Born charges are by perturbation theory, which VASP doesn't have for meta-GGAs. So each permittivity that is labelled r²SCAN+rVV10 has that functional's structure and forces, but PBEsol's optical part and Born charges on that structure. For fields of 1 MV/cm, the atoms are relaxed at fixed strain under the field's forces on their zero-field Born charges, with the symmetry that the field leaves. Gaps are on a finer mesh through Γ. A hybrid's is for the r²SCAN+rVV10 structure, as PBEsol's gap there plus the hybrid's change from it on a coarse mesh. The dielectric-dependent hybrid is PBE0 with its share of exact exchange set to 1 over PBEsol's mean optical permittivity there.", "definitions": "Permittivities are relative and at fixed strain, for one domain with classical ions at 0 K, and have no part from moving walls, hopping defects or carriers. a, b and c are the conventional axes of the ideal perovskite structure, as this cell deforms them. Where it shears them, values along a, b and c are along the three perpendicular directions that lie nearest to them. A mean is a third of the trace. A numerical range is for every force constant being 0.1 eV/Å² stiffer or softer, and a permittivity is given as over a value where a direction that carries a dipole is too flat to resolve. The permittivity between two fields is the change in electric displacement over the change in field, each applied to the relaxed cell. An axis's soft mode is the lowest transverse vibration that gives at least a tenth of the ions' permittivity along it, or else the one that gives most. Where several give about a tenth, a slight change in the forces can change which that is. A negative frequency is an imaginary one. A polar distortion is one that allows a polarisation which the ions on their ideal sites wouldn't, and may be only a dopant's off-centring. Shifts are from the nearest ideal sites, less the anions' mean shift. Their polarisation has no part from the electrons, and includes that of the atoms that move around a dopant or vacancy, which isn't ferroelectricity. Space groups hold within 0.012 Å, and coordinations are Hoppe's effective ones. A cell's framework is the bonds of the cations on Ti's sites, up to 1.3 times each one's mean length. The cell counts as its phase while it keeps most of the ideal framework's bonds, gains few others, and keeps roughly its shape, so it may be tilted, distorted, or rebuilt around a dopant.", "known_errors": ["Against measurements, where the first method is judged by marks that were set beforehand. In these checks alone, a cell with any polar distortion counts as having a 1/ε of 0, since none of the measured crystals is ferroelectric.", "1/ε of titanates and KTaO₃ at room temperature, in r²SCAN+rVV10, PBEsol and the LDA: 5 values are off by a mean 46%, 61% and 32%, or with signs −43%, −61% and −12% (mark 20%). That misses. Scored again afterwards, with each polar cell's own permittivity: 5 values are off by a mean 36%, 42% and 32%, or with signs −33%, −41% and −12%.", "1/ε of rutile, titanates and BaZrO₃ under 50 K, in r²SCAN+rVV10, PBEsol and the LDA: 6 values are off by a mean 32%, 49% and 31%, or with signs −27%, −49% and −2.7% (mark 20%). That misses.", "1/ε between undoped oxides or their axes, in r²SCAN+rVV10, PBEsol and the LDA: 20 changes are off by 23%, 24% and 26% of their mean size (mark 50%); the sign is right in 20, 20 and 20 of 20 (mark 80%). That passes. Scored again afterwards, with each polar cell's own permittivity: 20 changes are off by 24%, 26% and 26% of their mean size; the sign is right in 20, 19 and 20 of 20.", "1/ε with doping or alloying, in rutile, perovskites and MgO, where Al in rutile has only a sign, in r²SCAN+rVV10, PBEsol and the LDA: 7 changes are off by 132%, 122% and 136% of their mean size (mark 50%); the sign is right in 8, 5 and 7 of 10 (mark 80%). That misses. Scored again afterwards, with each polar cell's own permittivity: 7 changes are off by 62%, 72% and 63% of their mean size; the sign is right in 8, 6 and 7 of 10.", "Whether a crystal, alloy or strained film is ferroelectric when cold, in r²SCAN+rVV10, PBEsol and the LDA: it's right in 17, 15 and 17 of 19 (mark 80%). That passes.", "SrTiO₃'s permittivity between ±1 MV/cm at room temperature, from a fit that is probably extrapolated, and which of two directions in rutile a field lowers more, in r²SCAN+rVV10, PBEsol and the LDA: 1 value is off by 39%, 54% and 17%, or with signs 39%, 54% and 17% (mark 30%); the sign is right in 1, 1 and 1 of 1 (mark 100%). That misses.", "Undoped oxides' soft modes at room temperature, in r²SCAN+rVV10, PBEsol and the LDA: 11 values are off by a mean 17%, 27% and 15%, or with signs −14%, −27% and −9% (mark 15%). That misses.", "Undoped oxides' lattice constants at room temperature, in r²SCAN+rVV10, PBEsol and the LDA: 12 values are off by a mean 0.2%, 0.3% and 1.2%, or with signs −0.2%, −0.3% and −1.2% (mark 0.5%). That passes.", "Undoped oxides' optical permittivity, which for the first method is PBEsol's on its structure, in r²SCAN+rVV10, PBEsol and the LDA: 7 values are off by a mean 15%, 16% and 15%, or with signs 15%, 16% and 15% (mark 10%). That misses.", "Undoped oxides' gaps, mostly optical ones, in HSE06, the dielectric-dependent hybrid, r²SCAN+rVV10, PBEsol and the LDA: 18 values are off by a mean 8%, 6%, 29%, 42% and 40%, or with signs −2.6%, 3.0%, −29%, −42% and −40% (mark 10%); 11 changes are off by 38%, 20%, 38%, 48% and 43% of their mean size (mark 50%); the sign is right in 10, 11, 10, 9 and 10 of 11 (mark 80%). That passes.", "Undoped SrTiO₃ is slightly ferroelectric here in r²SCAN+rVV10 and PBEsol, but not in the LDA, so a change that undoes this can raise its permittivity. The real crystal isn't polar even when cold, because of its ions' quantum motion, which is left out here.", "A ferroelectric cell's permittivity is that of one frozen domain. So a dopant or strain that makes it more polar can lower it here, and yet raise it at room temperature, by bringing the Curie point nearer. No such permittivity has a check against measurements.", "A finer k-mesh moved a soft mode's force constant by up to 0.1 eV/Å² in rutile, anatase and SrTiO₃, which is about 3% of a permittivity of 100, and 30% of one of 1,000. Equivalent axes can differ by as much. Four cases were repeated whole on finer meshes, which moved their gaps by under 1%.", "In the first 63 repeats in Quantum ESPRESSO, with other potentials, PBEsol's 1/ε differed by a median 3%. Soft crystals differed more: KTaO₃'s permittivity was about 330 here and 2,500 there, and BaO's 109 and 75.", "A doped cell is one arrangement, and not an average over them. So the arrangement, and the cell's shape, can decide the sign of a change, and of a trend with the share.", "The learned potential slightly favours polar forms. Of the first 135 cells that were searched again from another seed, two ended lower, by 1 and 4 meV per formula unit. "], "doubts": ["Some of these results are doubtful; see the notes after them."], "static_permittivity_along_a_b_c": {"r²SCAN+rVV10": [325, 114, 114], "PBEsol": [145, 144, 144], "LDA": [267, 98.7, 98.7]}, "mean_static_permittivity": {"r²SCAN+rVV10": 184, "PBEsol": 144, "LDA": 155}, "principal_static_permittivities": {"r²SCAN+rVV10": [89.4, 138, 325], "PBEsol": [100, 145, 188], "LDA": [73.3, 124, 267]}, "optical_permittivity_along_a_b_c": {"PBEsol on the r²SCAN+rVV10 structure": [5.77, 5.73, 5.73], "PBEsol": [5.73, 5.71, 5.71], "LDA": [5.77, 5.73, 5.73]}, "along a (the most polarisable axis in PBEsol)": {"static_permittivity's_numerical_range": {"r²SCAN+rVV10": [267, 420], "PBEsol": [134, 157], "LDA": [227, 328]}, "permittivity_between_fields_of_±1_MV_per_cm": {"r²SCAN+rVV10": 127, "PBEsol": 140, "LDA": 111}, "polarisation_gained_in_each_field_uC_per_cm2": {"r²SCAN+rVV10": [8.9, 13.38], "PBEsol": [7.84, 16.82], "LDA": [9.7, 9.7]}, "energy_stored_in_each_field_J_per_cm3": {"r²SCAN+rVV10": [3.58, 3.76], "PBEsol": [3.44, 3.66], "LDA": [3.81, 3.81]}}, "soft_mode_along_a_b_c_per_cm": {"r²SCAN+rVV10": [57, 67, 67], "PBEsol": [85, 51, 51], "LDA": [62, 58, 58]}, "its_share_of_the_ions'_permittivity": {"r²SCAN+rVV10": [0.87, 0.11, 0.11], "PBEsol": [0.26, 0.21, 0.21], "LDA": [0.85, 0.14, 0.14]}, "the_cell's_lowest_and_highest_optical_vibration_per_cm": {"PBEsol": [51, 808]}, "gap_eV": {"r²SCAN+rVV10": 2.32, "PBEsol": 2.01, "LDA": 1.97, "HSE06": 3.46, "dielectric-dependent hybrid": 3.51}, "dielectric-dependent_hybrid's_share_of_exact_exchange": 0.174, "space_group": {"r²SCAN+rVV10": "Cm, with a polar distortion", "PBEsol": "Cm, with a polar distortion", "LDA": "Amm2, whose arrangement is itself polar"}, "a_b_c_A": {"r²SCAN+rVV10": [3.847, 3.863, 3.863], "PBEsol": [3.841, 3.858, 3.858], "LDA": [3.804, 3.825, 3.825]}, "angles_deg": {"r²SCAN+rVV10": [90.2, 90.0, 90.0], "PBEsol": [90.2, 90.0, 90.0], "LDA": [90.2, 90.0, 90.0]}, "volume_per_formula_unit_A3": {"r²SCAN+rVV10": 57.4, "PBEsol": 57.18, "LDA": 55.66}, "mean_polar_shift_of_Ti_along_a_b_c_A": {"r²SCAN+rVV10": [0.01, 0.002, -0.002], "PBEsol": [0.021, 0.006, -0.006], "LDA": [0.0, 0.001, -0.001]}, "polarisation_of_the_ions'_shifts_by_formal_charges_uC_per_cm2": {"r²SCAN+rVV10": 2.8, "PBEsol": 4.2, "LDA": 2.3}, "mean_angle_at_the_anions_that_join_octahedra_deg": {"r²SCAN+rVV10": 168.4, "PBEsol": 167.3, "LDA": 167.1}, "what_explains_them_in_r²SCAN+rVV10": {"by_element": {"Nd": {"mean_bond_A": 2.599, "shortest_bond_A": 2.455, "coordination": 10.3, "largest_shift_A": 0.19, "mean_PBEsol_born_charge_along_a_b_c_e": [4.18, 4.04, 4.04]}, "Sr": {"mean_bond_A": 2.697, "shortest_bond_A": 2.509, "coordination": 10.9, "largest_shift_A": 0.11, "mean_PBEsol_born_charge_along_a_b_c_e": [2.52, 2.64, 2.64]}, "Ti": {"mean_bond_A": 1.947, "shortest_bond_A": 1.916, "coordination": 6.0, "largest_shift_A": 0.03, "mean_PBEsol_born_charge_along_a_b_c_e": [6.95, 6.5, 6.5]}, "Al": {"mean_bond_A": 1.922, "shortest_bond_A": 1.919, "coordination": 6.0, "largest_shift_A": 0.01, "mean_PBEsol_born_charge_along_a_b_c_e": [3.0, 3.89, 3.89]}, "O": {"largest_shift_A": 0.42, "mean_PBEsol_born_charge_along_a_b_c_e": [-2.97, -2.94, -2.94]}}, "framework's_bonds": {"ideal": 48, "lost": 0, "new": 0}, "valence_edge": {"over_the_mean_potential_at_the_oxygen_cores_eV": 122.27, "elements'_shares": {"O": 0.97}}, "conduction_edge": {"over_the_mean_potential_at_the_oxygen_cores_eV": 124.59, "elements'_shares": {"Ti": 0.95}}}, "changes": {"from": "perovskite SrTiO₃, stress-free", "1000 over the mean static permittivity": {"r²SCAN+rVV10": 3.9, "PBEsol": 3.8, "LDA": 5.0, "methods_agree_on_the_sign": "yes"}, "the permittivity between fields of ±1 MV/cm along the most polarisable axis": {"r²SCAN+rVV10": -112.0, "PBEsol": -127.0, "LDA": -84.0, "methods_agree_on_the_sign": "yes"}, "the gap, in eV": {"r²SCAN+rVV10": -0.06, "PBEsol": -0.11, "LDA": -0.01, "HSE06": -0.03, "dielectric-dependent hybrid": 0.09, "methods_agree_on_the_sign": "no"}}, "r²SCAN+rVV10_structure": {"cell_A": [[7.694, 0.0, 0.0], [0.0, 7.725, -0.01], [0.0, -0.01, 7.725]], "fractional_positions": {"Nd": "0.0003 0.0131 0.9869; 0.5008 0.0166 0.9834", "Sr": "0.0003 0.0059 0.5044; 0.0003 0.4956 0.9941; 0.0006 0.4895 0.5105; 0.5004 0.0065 0.5076; 0.5004 0.4924 0.9935; 0.5002 0.4898 0.5102", "Ti": "0.2500 0.2517 0.2530; 0.2509 0.7515 0.2485; 0.2500 0.7470 0.7483; 0.7504 0.2518 0.2532; 0.7540 0.7505 0.2495; 0.7504 0.7468 0.7482", "Al": "0.2506 0.2503 0.7497; 0.7497 0.2504 0.7496", "O": "0.2576 0.2400 0.9980; 0.9997 0.2761 0.2381; 0.2118 0.9992 0.2435; 0.2449 0.2485 0.5012; 0.0001 0.2375 0.7625; 0.2576 0.0020 0.7600; 0.2118 0.7565 0.0008; 0.9989 0.7188 0.2812; 0.2804 0.4997 0.2467; 0.2804 0.7533 0.5003; 0.9997 0.7619 0.7239; 0.2449 0.4988 0.7515; 0.7424 0.2401 0.9979; 0.4997 0.2106 0.2487; 0.7865 0.9992 0.2435; 0.7552 0.2486 0.5013; 0.5001 0.2507 0.7493; 0.7424 0.0021 0.7599; 0.7865 0.7565 0.0008; 0.4987 0.7879 0.2121; 0.7182 0.4996 0.2469; 0.7182 0.7531 0.5004; 0.4997 0.7513 0.7894; 0.7552 0.4987 0.7514"}}, "notes_on_the_results": {"doubts": ["In r²SCAN+rVV10 a vibration that carries a dipole is so soft that the static permittivity along a (the most polarisable axis in PBEsol) is uncertain by more than 20%.", "The cell has a polar distortion in r²SCAN+rVV10 and PBEsol but not in the LDA, so their static permittivities may lie on opposite sides of a polar instability.", "In r²SCAN+rVV10 and PBEsol a field of 1 MV/cm seems to switch the cell to another polarisation or form, which may even lie slightly lower, so the permittivity between the fields includes that jump, and may not be reversible.", "In r²SCAN+rVV10, PBEsol and the LDA the cell is polar, so its permittivity may be a frozen ferroelectric's, and far from that at room temperature."]}, "run_times": ["a search with the learned potential PET-MAD, 3 runs (20 to 40 atoms): 71 to 317 s each on 16 vCPUs (AMD EPYC).", "PBEsol relaxation in VASP, 3 runs (40 atoms): 277 to 621 s each on 32 vCPUs (AMD EPYC).", "PBEsol forces on displaced atoms in VASP, 8 runs (40 atoms): 1,000 to 1,692 s each on 32 vCPUs (AMD EPYC, Intel Xeon).", "r²SCAN+rVV10 relaxation in VASP, 2 runs (40 atoms): 603 to 1,483 s each on 32 vCPUs (AMD EPYC, Intel Xeon).", "PBEsol permittivity and Born charges by perturbation theory in VASP, 2 runs (40 atoms): 1,865 to 2,543 s each on 32 vCPUs (AMD EPYC).", "r²SCAN+rVV10 forces on displaced atoms in VASP, 6 runs (40 atoms): 630 to 1,084 s each on 32 vCPUs (AMD EPYC, Intel Xeon).", "r²SCAN+rVV10 relaxation under constant forces in VASP, 4 runs (40 atoms): 925 to 1,410 s each on 32 vCPUs (AMD EPYC, Intel Xeon).", "r²SCAN+rVV10 levels on a fine mesh in VASP (40 atoms): 649 s on 32 vCPUs (AMD EPYC).", "PBEsol relaxation under constant forces in VASP, 2 runs (40 atoms): 352 to 724 s each on 32 vCPUs (AMD EPYC).", "PBEsol levels on a fine mesh in VASP, 2 runs (40 atoms): 498 to 627 s each on 32 vCPUs (AMD EPYC).", "LDA relaxation in VASP (40 atoms): 240 s on 32 vCPUs (Intel Xeon).", "LDA forces on displaced atoms in VASP, 2 runs (40 atoms): 360 to 713 s each on 32 vCPUs (AMD EPYC, Intel Xeon).", "LDA permittivity and Born charges by perturbation theory in VASP (40 atoms): 1,825 s on 32 vCPUs (AMD EPYC).", "LDA relaxation under constant forces in VASP (40 atoms): 411 s on 32 vCPUs (AMD EPYC).", "LDA levels on a fine mesh in VASP (40 atoms): 576 s on 32 vCPUs (AMD EPYC).", "HSE06 single point in VASP, 3 runs (20 to 40 atoms): 289 to 1,231 s each on 32 vCPUs (AMD EPYC).", "dielectric-dependent hybrid single point in VASP (40 atoms): 875 s on 32 vCPUs (AMD EPYC).", "PBEsol relaxation in VASP, 4 runs (20 atoms): 75 to 316 s each on 16 vCPUs (AMD EPYC).", "PBEsol forces on displaced atoms in VASP, 4 runs (20 atoms): 328 to 1,289 s each on 16 vCPUs (AMD EPYC).", "r²SCAN+rVV10 relaxation in VASP, 5 runs (20 atoms): 293 to 1,280 s each on 16 vCPUs (AMD EPYC).", "PBEsol permittivity and Born charges by perturbation theory in VASP, 2 runs (20 atoms): 369 to 1,308 s each on 16 vCPUs (AMD EPYC).", "r²SCAN+rVV10 forces on displaced atoms in VASP, 9 runs (20 atoms): 351 to 840 s each on 16 vCPUs (AMD EPYC).", "LDA relaxation in VASP, 3 runs (20 atoms): 202 to 856 s each on 16 vCPUs (AMD EPYC).", "LDA forces on displaced atoms in VASP, 5 runs (20 atoms): 135 to 369 s each on 16 vCPUs (AMD EPYC, Intel Xeon).", "PBEsol levels on a fine mesh in VASP, 2 runs (20 atoms): 79 to 176 s each on 16 vCPUs (AMD EPYC)."]}